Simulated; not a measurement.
{"material": "amorphous SiO₂/largely crystalline HfO₂ with an oxide layer of 75% Ca and 25% Ra", "family": "dipole layers between amorphous silica and largely crystalline hafnia", "design": {"dopant": "Ca", "codopant": "Ra", "share": 25}, "added_cations_1e14_per_cm2": {"Ca": 5.44, "Ra": 1.81}, "method": "Learned potentials made this structure. NEP89 quenched the two films, and PET-MAD relaxed them, and then, with every mass set to 25 u, melted the middle of the stack at 5000 K, held it at 3200 K for 4.5 ps, cooled it to 1400 K in 9 ps and then to 100 K, and relaxed it. r²SCAN at 500 eV (PAW, Γ point, dipole correction) then relaxed it for up to 12 steps, towards 0.12 eV/Å. Atoms tagged 0 stayed where the potentials put them, and those tagged 2 moved as one body. The undoped stacks' and crystalline oxides' values were calculated beforehand in the DFT code, with the same PAW files. A threshold shift is the vacuum step of a blank, which is the same stack with a layer of HfO₂, less this stack's.", "check_against_measurements": "This method missed its check: for six elements, differences between mean shifts were 0.32 V off, where 0.25 was allowed and predicting no change gives 0.44. That supports a large change's direction, and not its size. The other quantities are unchecked. No measured shift was compared for Ca. No measured shift was compared for Ra.", "limits": "There is no silicon channel, gate metal or fixed charge, and the layer was put at the interface by hand. The potentials have no explicit long-range electrostatics. PET-MAD's energies favour large dipoles more than r²SCAN's do, so it probably exaggerates differences between layers. The slab's free faces can set its gap. The melt's height is fixed by an assumed volume for each oxide, which the added thickness mostly repeats.", "note": "This is one small glass. Its step scatters from glass to glass by 0.6 to 1.2 V, depending on the layer, so only the mean of many is a prediction. A state's shares are as the DFT code divides it among the atoms, and another division would give other shares.", "zero_of_the_shifts": "The blank only adds HfO₂ to HfO₂, which should shift nothing, yet its vacuum step lies 0.26 ± 0.05 V from that of the stack with no layer, for an unknown cause. So the zero of these shifts is unsure by about that much, and those from the blank were mostly more negative than the measured ones.", "threshold_shift_of_all_cells_V": {"mean": -1.107, "standard_error": 0.083, "cells": 127, "mean_from_the_stack_with_no_layer": -0.846}, "r2SCAN": {"vacuum_step_hafnia_less_silica_eV": -0.371, "slab_gap_eV": 4.139, "highest_filled_state_shares": {"O": 0.94, "Si": 0.0, "Hf": 0.05, "Ca": 0.0, "Ra": 0.01}, "lowest_empty_state_shares": {"O": 0.61, "Si": 0.31, "Hf": 0.03, "Ca": 0.05, "Ra": 0.01}, "threshold_shift_V": -0.895, "largest_force_left_eV_per_angstrom": 0.049, "dopants": {"Ca": {"effective_coordination_number": 4.6, "oxygen_bond_angstrom": 2.327, "share_of_its_oxygens_on_Si": 0.61, "share_of_its_oxygens_on_Hf": 0.57}, "Ra": {"effective_coordination_number": 6.97, "oxygen_bond_angstrom": 2.835, "share_of_its_oxygens_on_Si": 0.29, "share_of_its_oxygens_on_Hf": 0.79}}, "Si_O_Si_bridges": 39, "oxygens_on_one_Si": 18, "O_O_bonds": 0}, "structure_from_the_learned_potentials": {"cell_angstrom": [10.5, 10.5, 29.0], "elements": "O O Si O O O O O O Si Si O Si Si Si O O O Si O O O Si O O O Si Si O O Si O O O Si O Si O O Si O O O O O Si O Si O Si Si O O Si Si Si O O O O O Si O O O O Si Si O O O O Hf O O Hf Hf O O Hf O O O Hf O O O O O O O O O Hf O O O Hf Hf O O Hf O Hf O O Hf O Hf O Hf O O O Hf O Hf Hf O O O O O Hf Hf O Hf Hf Hf Hf O O O O O O Hf O O O O Hf O O Ca O Ca Ra Ca Ca O O O Ca O Ca O Ra O O", "tags": "0111101110000010111110111110000101101110001000100110001101101110110101012112212111112221121122221122211112222121211112222211211211111122112222221111111111111111", "positions_angstrom": [[4.499, 5.243, 8.098], [1.792, 2.535, 9.923], [5.411, 4.096, 13.317], [6.983, 10.054, 13.201], [2.262, 8.281, 11.67], [5.368, 9.921, 7.928], [6.278, 5.318, 12.662], [9.087, 0.41, 9.901], [10.208, 5.941, 10.633], [0.792, 3.009, 8.748], [7.914, 2.068, 6.474], [8.447, 5.785, 8.607], [2.76, 0.124, 5.734], [0.438, 2.083, 5.963], [8.946, 6.609, 9.928], [2.792, 8.955, 5.32], [8.841, 1.931, 15.399], [9.115, 8.191, 9.509], [8.979, 3.352, 16.181], [7.902, 6.656, 11.247], [0.837, 9.55, 9.857], [0.823, 3.657, 5.579], [2.218, 9.579, 10.739], [5.995, 1.202, 9.947], [4.652, 9.012, 14.389], [7.907, 2.446, 11.219], [1.56, 1.949, 11.436], [3.788, 9.513, 8.121], [1.086, 4.467, 8.029], [6.609, 2.054, 5.469], [2.963, 7.455, 6.151], [5.54, 6.333, 10.199], [4.731, 3.863, 5.844], [5.63, 2.773, 12.278], [4.784, 4.978, 9.665], [4.02, 1.155, 5.315], [2.337, 4.248, 13.446], [6.314, 1.047, 15.983], [5.692, 7.914, 12.2], [8.201, 5.135, 7.15], [9.337, 1.757, 5.721], [6.716, 5.608, 6.581], [10.429, 1.878, 11.684], [8.079, 3.522, 7.178], [2.84, 0.066, 7.353], [6.01, 0.874, 8.343], [5.952, 3.817, 9.861], [5.057, 2.26, 6.001], [9.622, 5.495, 6.38], [9.285, 1.893, 10.512], [6.313, 2.566, 10.781], [3.342, 8.028, 7.628], [1.396, 0.926, 5.273], [5.08, 5.308, 6.568], [0.465, 10.266, 15.891], [6.306, 6.562, 11.579], [7.493, 1.018, 7.664], [2.222, 0.482, 11.592], [3.918, 4.654, 13.457], [1.676, 6.366, 6.168], [3.468, 4.748, 10.481], [5.99, 8.792, 13.546], [9.798, 2.982, 9.432], [4.261, 6.503, 5.77], [3.465, 9.602, 9.702], [7.788, 3.105, 17.378], [0.707, 5.04, 6.517], [9.77, 9.47, 10.274], [0.707, 1.94, 7.545], [2.177, 2.902, 12.552], [5.08, 1.998, 7.614], [7.146, 7.863, 14.325], [9.086, 4.689, 22.188], [5.544, 4.868, 20.053], [7.486, 5.958, 17.547], [3.835, 2.102, 23.293], [7.335, 2.103, 23.295], [3.795, 2.064, 16.738], [5.584, 6.051, 23.668], [8.811, 8.834, 13.589], [2.29, 10.008, 20.092], [7.636, 0.698, 18.646], [0.612, 8.719, 18.72], [10.47, 7.441, 19.961], [0.331, 8.825, 21.912], [9.088, 3.246, 23.717], [3.834, 8.824, 21.909], [5.533, 9.972, 20.105], [7.584, 9.034, 17.318], [3.839, 6.103, 21.71], [4.022, 9.592, 17.823], [1.412, 1.04, 15.57], [7.329, 8.823, 21.91], [9.079, 9.937, 22.195], [7.333, 6.104, 21.71], [9.08, 0.803, 23.667], [1.591, 1.872, 18.617], [0.449, 3.767, 19.126], [5.582, 9.941, 22.198], [7.339, 3.574, 21.901], [2.084, 3.244, 23.711], [0.415, 0.267, 19.304], [4.785, 4.69, 17.363], [1.912, 2.797, 16.577], [8.662, 4.418, 19.928], [0.335, 6.105, 21.708], [5.587, 4.691, 22.186], [5.583, 0.806, 23.674], [0.332, 7.348, 23.298], [8.533, 7.482, 19.681], [3.833, 7.349, 23.298], [5.903, 7.635, 19.239], [9.079, 8.492, 23.722], [5.739, 2.458, 18.851], [5.624, 2.927, 16.873], [0.18, 5.814, 18.926], [7.172, 5.953, 19.434], [0.333, 2.101, 23.292], [2.082, 6.049, 23.664], [3.837, 3.573, 21.9], [2.083, 0.802, 23.665], [0.331, 0.854, 21.708], [9.199, 9.861, 20.15], [7.699, 2.541, 19.552], [7.329, 7.348, 23.299], [10.361, 3.45, 17.087], [8.054, 0.412, 16.74], [2.082, 9.936, 22.193], [7.344, 9.239, 19.332], [3.975, 8.657, 19.473], [3.25, 6.922, 18.841], [2.12, 4.31, 20.186], [2.161, 4.343, 17.796], [10.198, 0.154, 17.314], [3.841, 0.854, 21.71], [2.083, 8.492, 23.72], [3.662, 5.058, 19.04], [8.963, 4.571, 15.132], [7.33, 0.854, 21.711], [0.335, 3.574, 21.898], [5.58, 8.495, 23.727], [2.087, 4.688, 22.186], [9.083, 6.051, 23.666], [5.586, 3.248, 23.713], [7.137, 1.696, 13.904], [9.506, 9.958, 15.078], [3.601, 10.421, 15.83], [5.505, 7.094, 16.409], [1.797, 7.724, 13.742], [1.903, 6.222, 10.635], [9.605, 9.318, 11.869], [1.432, 9.002, 15.617], [9.998, 7.318, 13.886], [9.622, 5.36, 12.922], [9.693, 2.092, 19.532], [3.836, 1.258, 19.351], [1.499, 5.51, 12.886], [9.784, 6.746, 16.622], [5.955, 3.559, 14.732], [1.891, 3.928, 14.948]]}, "structure_after_r2SCAN": {"cell_angstrom": [10.5, 10.5, 29.0], "elements": "O O Si O O O O O O Si Si O Si Si Si O O O Si O O O Si O O O Si Si O O Si O O O Si O Si O O Si O O O O O Si O Si O Si Si O O Si Si Si O O O O O Si O O O O Si Si O O O O Hf O O Hf Hf O O Hf O O O Hf O O O O O O O O O Hf O O O Hf Hf O O Hf O Hf O O Hf O Hf O Hf O O O Hf O Hf Hf O O O O O Hf Hf O Hf Hf Hf Hf O O O O O O Hf O O O O Hf O O Ca O Ca Ra Ca Ca O O O Ca O Ca O Ra O O", "tags": "0111101110000010111110111110000101101110001000100110001101101110110101012112212111112221121122221122211112222121211112222211211211111122112222221111111111111111", "positions_angstrom": [[4.499, 5.243, 8.098], [1.818, 2.518, 9.886], [5.55, 4.067, 13.241], [7.136, 10.005, 13.095], [2.305, 8.244, 11.612], [5.368, 9.921, 7.928], [6.422, 5.252, 12.538], [9.192, 0.419, 9.819], [10.328, 5.962, 10.526], [0.792, 3.009, 8.748], [7.914, 2.068, 6.474], [8.447, 5.785, 8.607], [2.76, 0.124, 5.734], [0.438, 2.083, 5.963], [9.04, 6.626, 9.873], [2.792, 8.955, 5.32], [9.077, 1.886, 15.234], [9.188, 8.198, 9.406], [9.232, 3.297, 16.039], [8.032, 6.677, 11.201], [0.926, 9.522, 9.742], [0.823, 3.657, 5.579], [2.254, 9.55, 10.704], [6.01, 1.163, 9.944], [4.839, 8.931, 14.322], [7.954, 2.387, 11.19], [1.62, 1.929, 11.406], [3.788, 9.513, 8.121], [1.086, 4.467, 8.029], [6.609, 2.054, 5.469], [2.963, 7.455, 6.151], [5.689, 6.29, 10.116], [4.731, 3.863, 5.844], [5.677, 2.732, 12.217], [4.887, 4.948, 9.644], [4.02, 1.155, 5.315], [2.491, 4.216, 13.369], [6.544, 0.996, 15.848], [5.794, 7.87, 12.116], [8.201, 5.135, 7.15], [9.337, 1.757, 5.721], [6.716, 5.608, 6.581], [10.488, 1.889, 11.666], [8.079, 3.522, 7.178], [2.84, 0.066, 7.353], [6.01, 0.874, 8.343], [6.046, 3.77, 9.781], [5.057, 2.26, 6.001], [9.622, 5.495, 6.38], [9.346, 1.877, 10.496], [6.366, 2.534, 10.741], [3.342, 8.028, 7.628], [1.396, 0.926, 5.273], [5.08, 5.308, 6.568], [0.67, 10.226, 15.762], [6.438, 6.534, 11.507], [7.493, 1.018, 7.664], [2.233, 0.446, 11.554], [4.067, 4.639, 13.405], [1.676, 6.366, 6.168], [3.602, 4.716, 10.5], [6.164, 8.738, 13.458], [9.81, 3.006, 9.434], [4.261, 6.503, 5.77], [3.524, 9.603, 9.702], [8.047, 2.98, 17.232], [0.707, 5.04, 6.517], [9.861, 9.465, 10.17], [0.707, 1.94, 7.545], [2.318, 2.871, 12.474], [5.08, 1.998, 7.614], [7.334, 7.796, 14.189], [9.35, 4.621, 22.054], [5.803, 4.798, 19.921], [7.679, 5.779, 17.444], [4.099, 2.034, 23.16], [7.599, 2.035, 23.162], [4.041, 2.008, 16.601], [5.848, 5.983, 23.535], [8.984, 8.806, 13.483], [2.547, 9.914, 19.968], [7.866, 0.636, 18.547], [0.859, 8.666, 18.567], [10.738, 7.394, 19.82], [0.595, 8.757, 21.778], [9.351, 3.179, 23.584], [4.098, 8.756, 21.775], [5.789, 9.909, 19.979], [7.855, 8.998, 17.185], [4.102, 6.035, 21.576], [4.279, 9.555, 17.727], [1.634, 0.98, 15.423], [7.593, 8.755, 21.777], [9.343, 9.869, 22.061], [7.596, 6.037, 21.576], [9.344, 0.735, 23.534], [1.854, 1.776, 18.477], [0.682, 3.755, 18.987], [5.846, 9.873, 22.064], [7.603, 3.506, 21.768], [2.348, 3.176, 23.578], [0.669, 0.211, 19.163], [4.99, 4.632, 17.218], [2.142, 2.718, 16.471], [8.944, 4.357, 19.804], [0.599, 6.037, 21.575], [5.851, 4.623, 22.053], [5.847, 0.738, 23.541], [0.595, 7.28, 23.164], [8.804, 7.418, 19.49], [4.097, 7.281, 23.164], [6.176, 7.579, 19.121], [9.342, 8.425, 23.589], [5.984, 2.412, 18.715], [5.851, 2.903, 16.75], [0.443, 5.783, 18.775], [7.426, 5.896, 19.313], [0.597, 2.033, 23.158], [2.346, 5.981, 23.531], [4.101, 3.505, 21.766], [2.347, 0.734, 23.531], [0.594, 0.786, 21.575], [9.459, 9.788, 20.019], [7.961, 2.483, 19.42], [7.593, 7.28, 23.165], [10.595, 3.375, 16.964], [8.282, 0.41, 16.632], [2.346, 9.868, 22.059], [7.607, 9.175, 19.196], [4.229, 8.596, 19.361], [3.547, 6.856, 18.696], [2.366, 4.267, 20.057], [2.402, 4.25, 17.688], [10.424, 0.132, 17.186], [4.104, 0.786, 21.577], [2.346, 8.424, 23.587], [3.916, 4.985, 18.904], [9.191, 4.521, 15.004], [7.594, 0.786, 21.578], [0.599, 3.506, 21.764], [5.844, 8.428, 23.593], [2.35, 4.62, 22.053], [9.347, 5.983, 23.533], [5.849, 3.181, 23.579], [7.318, 1.649, 13.798], [9.715, 9.915, 14.954], [3.84, 10.37, 15.734], [5.717, 7.092, 16.367], [1.955, 7.657, 13.7], [2.015, 6.188, 10.588], [9.74, 9.316, 11.759], [1.61, 8.939, 15.529], [10.179, 7.308, 13.77], [9.775, 5.34, 12.894], [9.942, 2.032, 19.395], [4.109, 1.177, 19.21], [1.642, 5.463, 12.796], [9.887, 6.829, 16.514], [6.158, 3.526, 14.623], [2.065, 3.878, 14.862]]}, "run_times": ["melt and quench of 2 cells with the learned potential PET-MAD, 64 runs (160 atoms): 3,443 to 6,582 s each on 4 vCPUs (AMD EPYC, Intel Xeon).", "r²SCAN relaxation, 127 runs (160 atoms): 231 to 2,718 s each on 16 vCPUs (AMD EPYC, Intel Xeon).", "HSE06 single point, 4 runs (160 atoms): 812 to 946 s each on 16 vCPUs (Intel Xeon)."]}